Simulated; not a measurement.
{"formula": "Ba2YInSe5", "space_group": "Cmc2_1", "property": "lattice thermal conductivity", "of": {"temperature_K": 300}, "method": {"name": "the phonons' Boltzmann equation with three-phonon, four-phonon and isotope scattering, and wave-like tunnelling between branches, on forces from r²SCAN+rVV10", "program": "The DFT code, phono3py 4.13 and FourPhonon 1.3, with our own scripts for the force constants", "known_error": "In our test of r²SCAN near 300 K on 44 crystals that are bonded in three dimensions, it lay typically 13% above single crystals' measured values and 50% above polycrystals', and one in ten was off by a factor of 2."}, "notes": ["The conductivity is a mean over directions, for the perfect lattice as it is at 0 K, whether or not that survives to this temperature.", "The force constants were fitted to the forces in 78 randomly displaced supercells, with Born charges found by perturbation theory with r²SCAN.", "The strongest bonds set the cubic forces' share, which says little of a loosely held atom.", "The carriers' medians are weighted by the heat that each mode carries, and that of the free path needn't be the product of the other two. These medians follow whichever modes still carry the heat, so more scattering can raise them.", "The carriers' speed along a direction is only its part that way, and the figures that name no direction are of the mean.", "Branches are counted from the lowest at each wavevector.", "The phonons' mesh has 390 wavevectors, and a listed mode's share of the heat is that of all its equivalent wavevectors together. The modes nearest Γ also stand for the longer waves that the mesh misses, so their shares, and those of the lowest frequencies, depend on the mesh.", "Tunnelling between branches is in the conductivity, and is left out of the shares of the heat and of the medians.", "The grains' walls are taken to scatter every phonon. The values by axis within one grain have the bulk crystal's tunnelling.", "An element's sites are numbered in the order in which the structure lists them.", "Wavevectors q are in the reciprocal axes of the conventional cell.", "The remaining notes are on the crystal's structure and ground state.", "The gap in r²SCAN+rVV10 is typically 20 to 30% too narrow, by our tests."], "values": {"conductivity_W_per_m_K": 1.7, "conductivity_by_axis_W_per_m_K": {"a": 2.9, "b": 0.99, "c": 1.3}, "isotopically_pure_conductivity_W_per_m_K": 1.8, "conductivity_in_100_nm_grains_W_per_m_K": 1.3, "conductivity_by_axis_within_one_100_nm_grain_W_per_m_K": {"a": 2.3, "b": 0.73, "c": 0.94}, "frequency_below_which_heat_is_carried_in_100_nm_grains_cm-1": {"50%": 45, "90%": 104}, "percent_of_heat_by_the_lowest_three_branches_in_100_nm_grains": 48, "lattice_thermal_diffusivity_mm2_per_s": 1.3, "isochoric_heat_capacity_MJ_per_m3_K": 1.35, "heat_carriers": {"median_free_path_nm": 22, "median_speed_km_per_s": 1.7, "median_lifetime_ps": 13, "percent_of_heat_capacity_that_carries_half_the_heat": 1.4}, "heat_carriers_along_the_best_direction": {"median_speed_km_per_s": 1.3, "median_lifetime_ps": 10, "percent_of_heat_capacity_that_carries_half_the_heat": 1.6}, "heat_carriers_along_the_worst_direction": {"median_speed_km_per_s": 1.2, "median_lifetime_ps": 19, "percent_of_heat_capacity_that_carries_half_the_heat": 0.25}, "frequency_below_which_heat_is_carried_cm-1": {"50%": 36, "90%": 92}, "percent_of_heat_by_frequency_cm-1": {"0 to 20": 23, "20 to 40": 32, "40 to 60": 21, "60 to 80": 10, "80 to 100": 7, "100 to 120": 2, "120 to 140": 1, "over 140": 4}, "percent_of_heat_by_branch": {"1": 23, "2": 17, "3": 18, "4": 6, "5": 5, "6": 3, "7 to 54": 29}, "modes_that_carry_the_most_heat": [{"branch": 3, "at": "q = (1/13, 0, 0)", "equivalent_wavevectors": 2, "frequency_cm-1": 24, "speed_km_per_s": 3.9, "lifetime_ps": 39, "percent_of_heat": 3.0}, {"branch": 1, "at": "q = (1/13, 0, 1/5)", "equivalent_wavevectors": 4, "frequency_cm-1": 15, "speed_km_per_s": 1.9, "lifetime_ps": 97, "percent_of_heat": 3.0}, {"branch": 3, "at": "q = (0, 0, 1/5)", "equivalent_wavevectors": 2, "frequency_cm-1": 17, "speed_km_per_s": 3.2, "lifetime_ps": 58, "percent_of_heat": 2.4}, {"branch": 3, "at": "q = (1/13, 1/3, 0)", "equivalent_wavevectors": 4, "frequency_cm-1": 31, "speed_km_per_s": 3.5, "lifetime_ps": 19, "percent_of_heat": 2.0}, {"branch": 2, "at": "q = (1/13, 1/3, 1/5)", "equivalent_wavevectors": 8, "frequency_cm-1": 20, "speed_km_per_s": 1.9, "lifetime_ps": 33, "percent_of_heat": 1.8}, {"branch": 3, "at": "q = (1/13, 0, 1/5)", "equivalent_wavevectors": 4, "frequency_cm-1": 31, "speed_km_per_s": 3.8, "lifetime_ps": 16, "percent_of_heat": 1.8}, {"branch": 3, "at": "q = (0, 1/3, 1/5)", "equivalent_wavevectors": 4, "frequency_cm-1": 26, "speed_km_per_s": 3.1, "lifetime_ps": 23, "percent_of_heat": 1.7}, {"branch": 1, "at": "q = (1/13, 1/3, 1/5)", "equivalent_wavevectors": 8, "frequency_cm-1": 19, "speed_km_per_s": 2.0, "lifetime_ps": 26, "percent_of_heat": 1.5}], "heat_capacity_weighted_anharmonic_linewidth_percent_of_frequency": 1.5, "cubic_forces_at_classical_thermal_displacements_percent_of_harmonic": 21, "four_phonon_percent_of_heat_carrying_phonons_scattering": 6, "tunnelling_percent_of_conductivity": 8}, "structure": {"cell": {"a": 4.27, "b": 18.811, "c": 13.322}, "sites": [["Ba", "4a", 0, 0.1172, 0], ["Ba", "4a", 0, 0.1325, 0.3679], ["Y", "4a", 0, 0.2107, 0.6639], ["In", "4a", 0, 0.4482, 0.2449], ["Se", "4a", 0, 0.05, 0.6314], ["Se", "4a", 0, 0.291, 0.0238], ["Se", "4a", 0, 0.3129, 0.3127], ["Se", "4a", 0, 0.3568, 0.6813], ["Se", "4a", 0, 0.4948, 0.9163]], "relaxed_in": "r²SCAN+rVV10", "starting_structure": "a measured one from the Crystallography Open Database"}, "ground_state": {"method": "r²SCAN+rVV10", "program": "dft", "energy_above_hull_meV_per_atom": 0, "magnetic_order": "none"}, "notes_on_the_results": {"notes": ["The conductivity would be 7% higher without four-phonon scattering, and 3% lower in the relaxation-time approximation.", "Our own correction for the longest sound waves, which phono3py's mesh samples poorly, gives 11% of the conductivity.", "Tunnelling isn't calculated again for the mean values without four-phonon scattering, with one isotope of each element and in grains, but is held at 0.14 W/(m K).", "By the fitted force constants, the lowest optical mode at Γ is 39 cm⁻¹, with 50% of its kinetic energy on Se (21% on Se1 and 11% on Se2), 26% on Ba (15% on Ba2 and 11% on Ba1), 12% on In and 12% on Y; and the lowest mode of the waves that double the cell, at q = (0, 0, 1/2), is 24 cm⁻¹, moving the atoms mostly along b, with 44% of its kinetic energy on Se, 32% on Ba (18% on Ba2 and 15% on Ba1), 14% on In and 10% on Y. Under 40 cm⁻¹ the fit can be off by tens of cm⁻¹, and can hide a weak instability.", "A separate calculation of its harmonic spectrum, by frozen waves, found no imaginary mode at its own wavevectors."]}, "run_times": {"this_property": ["Drawing of randomly displaced supercells: 1 s on 4 vCPUs (AMD EPYC).", "r²SCAN+rVV10 single point, 82 runs: from 16 s (54 atoms, 4 k-points) to 82 s (90 atoms, 2×2×2 k-mesh) on 16 vCPUs, summing to 46 min.", "r²SCAN DFPT permittivity and Born charges with their ground state (18 atoms, 40 k-points, further k-points of its own for the field's response): 90 s on 16 vCPUs (AMD EPYC).", "phono3py and FourPhonon, phonon Boltzmann transport with three-phonon scattering and randomly sampled four-phonon processes, after a fit of force constants to given forces (18 atoms, 390 three-phonon q-points): 6.5 min on 16 vCPUs (AMD EPYC).", "Together these used 14 vCPU-hours."]}}